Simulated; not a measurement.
{"formula": "AgNO3", "space_group": "R3c", "property": "quasiparticle band gap", "method": {"name": "G₀W₀ from r²SCAN with the DFT code's correction for the incomplete basis, without phonons or spin–orbit coupling, but for the values that name the coupling", "program": "The DFT code, with the basis correction from", "known_error": "In our tests on 29 compounds of Ag, G₀W₀ from r²SCAN with the basis correction and the self-energy's diagonal alone missed 16 measured band gaps by 0.2 eV on average (by 7% in the median) and by 0.4 at worst, and was too wide in 4 and too narrow in 12. It lay from 0.27 eV below to 0.70 eV above the 13 measured optical gaps, which excitons can lower, and differed from them by 9% in the median. Spin–orbit coupling was included in those tests."}, "notes": ["For the gap with spin–orbit coupling, each band edge is moved as the coupling moves it in r²SCAN.", "Excitons absorb light below this gap: by some tens of meV in a covalent semiconductor, by up to several tenths of an eV in an oxide, and by 1 to 4 eV where molecular ions or separate groups, such as NO₂⁻ or VO₄³⁻, hold them.", "Coordinates of k are in the reciprocal axes of the conventional cell."], "values": {"band_gap_eV": 4.79, "gap_type": "indirect", "valence_top_at": "near k = (0.28, 0.28, 0)", "conduction_bottom_at": "Γ", "least_direct_gap_eV": 5.04, "least_direct_gap_at": "Γ", "numerical_error_eV": 0.25, "quasiparticle_weight_at_valence_top": 0.75, "quasiparticle_weight_at_conduction_bottom": 0.78, "gap_between_the_same_states_in_r²SCAN_eV": 2.22, "gap_between_the_same_states_with_bare_exchange_eV": 12.5, "band_gap_with_spin_orbit_eV": 4.73, "least_direct_gap_with_spin_orbit_eV": 4.96}, "structure": {"cell": {"a": 5.155, "c": 16.388}, "sites": [["Ag", "6a", 0, 0, 0], ["N", "6a", 0, 0, 0.2246], ["O", "18b", 0.1263, 0.3981, 0.3907]], "relaxed_in": "r²SCAN", "starting_structure": "a calculated one from the Materials Project"}, "ground_state": {"method": "r²SCAN", "program": "dft", "energy_above_hull_meV_per_atom": 0, "band_gap_eV": 2.22, "magnetic_order": "none"}, "notes_on_the_results": {"notes": ["On 64 k-points, with the screening and the empty bands cut off at 100 eV, G₀W₀'s gap is an unconverged 4.50 eV between the final edge states. Extrapolating the mesh, from 32 and 64 points, changes that by 0.00 eV. The DFT code's own correction for the incomplete basis, taken from two further runs on that finer mesh, one without it and one with it and with the program's own choice of bands and screening cutoff, changes it by +0.29 eV. An edge lies between the mesh's points, where the correction is interpolated. The numerical error is about ±0.25 eV, mostly from the basis. The basis's share of that error isn't measured for this crystal, but is taken as 40% of the correction, and at least 0.25 eV.", "G₀W₀ more than doubles r²SCAN's gap, so it depends more than usual on that start. In our tests on 14 such crystals (with an extrapolated basis), a start from HSE06 gave 0.1 to 1.3 eV more, with a median of 0.45.", "The compact d levels of Ag converge very slowly with the basis in GW, so where they form a band edge, the gap rests on the DFT code's correction for that basis, and may be off by a few tenths of an eV.", "As is usual, this G₀W₀ takes only the self-energy's diagonal, and linearises the quasiparticle equation. The weights Z are from the runs without the basis correction.", "The DFT code gives the quasiparticle levels and their correction for the basis, and our own scripts extrapolate them in k-points and interpolate them onto a denser mesh of k-points."]}, "run_times": {"this_property": ["G₀W₀@r²SCAN quasiparticle energies with their ground state, 2 runs (10 atoms, 327 bands, 100 eV screening cutoff): 20 s (32 k-points) and 28 s (4×4×4 k-mesh) on 4 vCPUs (AMD EPYC).", "r²SCAN single point with band energies, 2 runs (10 atoms, 108 k-points): 4 s (bands at 7 k-points) and 4 s (bands at 1 k-point) on 4 vCPUs (AMD EPYC).", "G₀W₀@r²SCAN quasiparticle energies without the basis correction, with their ground state (10 atoms, 4×4×4 k-mesh, 327 bands, 100 eV screening cutoff): 1.9 min on 4 vCPUs (Intel Xeon).", "G₀W₀@r²SCAN quasiparticle energies with the basis correction, with their ground state (10 atoms, 4×4×4 k-mesh, 225 bands, 101 eV screening cutoff): 1.9 min on 4 vCPUs (Intel Xeon).", "r²SCAN+SOC single point with band energies (10 atoms, 108 k-points, with a search for the band edges over many further k-points): 8 s on 16 vCPUs (AMD EPYC).", "Together these used 21 vCPU-minutes."]}}